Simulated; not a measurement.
{"formula": "Ge4SeS3", "space_group": "P-1", "property": "a dopant's or impurity's charge states, levels and formation energy", "of": {"defect": "Sn on Ge's site", "site": ["Ge", "2i", 0.3783, 0.2491, 0.8775]}, "series": ["Guests on Ge's site in Ge4SeS3 (P-1)", "Sn on Ge's site in different crystals"], "results": {"r²SCAN+rVV10": {"method": {"name": "r²SCAN+rVV10 supercell at one k-point, searched from several starting structures in PBEsol, corrected for its size, and set against HSE06's band edges, with the energies of the states that are stable or nearly so from a larger supercell of 144 atoms at four k-points", "program": "VASP 6.6.1 for the supercells and the alignment of the band edges, and our DFT code for the host's permittivities, gap in HSE06 and competing phases, with our own scripts for the search, the relaxations and the size correction", "known_error": "As it's run here, against 16 measured levels of s and p elements on a site (12 in Si or Ge), this method was 0.09 eV off on average, or 7% of the gap (34% at worst), where guessing mid-gap is 31% off. That passed our mark. It gave no value for 2 more. The tests of the method as it's run here weren't blind: the calculation, and our rules for which values count, were refined after results on those cases had been seen, though nothing was fitted to them. Formation energies were checked only for 8 interstitial 3d metals in Si, and were 0.43 eV (16%) from measured ones on average, and mostly too low.", "formation_energies": "They are VASP's, all lowered by 0.01 eV, which is our DFT code's difference from it on single points at a charge of 0, each with its own elements. That is because VASP's PAW files here are lighter."}, "values": {"host_band_gap_in_HSE06_eV": 1.62, "stable_charges": [0], "transition_levels": [], "formation_energy_with_fermi_level_at_valence_band_top_eV": {"0": -0.01}, "formation_energy_with_fermi_level_in_mid_gap_eV": -0.01, "growth_for_these_energies": {"favours_the_defect": "most", "chemical_potentials_from_elements_at_0_K_eV": {"Sn": -0.47, "Ge": 0.0}, "in_equilibrium_with": ["the phases into which the crystal would decompose, in its place", "solid GeSe from Alexandria", "solid SnSe from the Materials Project"]}}, "bader_charges": {"method": "Bader's partition of r²SCAN+rVV10's density in our DFT code, on VASP's structures and spins, in units of e. They are usually much smaller than formal charges.", "by_the_cell's_charge": {"0": {"guest": 1.05, "atom_that_it_replaces": 0.86, "nearest_neighbours": [{"element": "S", "count": 3, "mean_charge": -0.9, "in_the_perfect_crystal": -0.86}]}}}, "second_code": {"method": "Our DFT code repeated the stable states in r²SCAN+rVV10 as single points on VASP's structures and spins, with its own PAW files and its own energies of the elements. It then searched each for a lower electronic state, with the spin free and the atoms held. The structures, the band edges, any change in a larger supercell and any hydrogen-like estimate are taken from the first calculation, so those aren't checked.", "formation_energy_from_the_elements_in_mid_gap": {"VASP_eV": -0.46, "dft_eV": -0.48, "difference_as_percent": -3.0}, "search_by_charge": {"0": "It found no state more than 0.05 eV lower."}}}, "HSE06": {"method": {"name": "HSE06 supercell at one k-point, with the atoms relaxed from where r²SCAN+rVV10 left them after a search in PBEsol, and corrected for its size, with r²SCAN+rVV10's changes of energy in a larger supercell of 144 atoms at four k-points", "program": "Our DFT code, after the semilocal runs in VASP 6.6.1, with our own scripts for the search, the relaxations and the size correction", "known_error": "As it's run here, against 18 measured levels of s and p elements on a site (13 in Si or Ge), this method was 0.08 eV off on average, or 9% of the gap (36% at worst), and mostly too high, where guessing mid-gap is 32% off. That passed our mark. The tests of the method as it's run here weren't blind: the calculation, and our rules for which values count, were refined after results on those cases had been seen, though nothing was fitted to them."}, "values": {"host_band_gap_eV": 1.64, "stable_charges": [0], "transition_levels": []}}, "DD-RSH-CAM": {"method": {"name": "DD-RSH-CAM supercell at one k-point, with the atoms relaxed from where r²SCAN+rVV10 left them after a search in PBEsol, and corrected for its size, with r²SCAN+rVV10's changes of energy in a larger supercell of 144 atoms at four k-points", "program": "Our DFT code, after the semilocal runs in VASP 6.6.1, with our own scripts for the search, the relaxations and the size correction", "known_error": "As it's run here, against 16 measured levels of s and p elements on a site (13 in Si or Ge), this method was 0.10 eV off on average, or 10% of the gap (42% at worst), and mostly too high, where guessing mid-gap is 31% off. That passed our mark. It gave no value for 2 more. The tests of the method as it's run here weren't blind: the calculation, and our rules for which values count, were refined after results on those cases had been seen, though nothing was fitted to them."}, "values": {"host_band_gap_eV": 1.57, "stable_charges": [0], "transition_levels": []}}}, "agreement": "The functionals r²SCAN+rVV10, HSE06 and DD-RSH-CAM agree that this defect stays neutral, with no donor or acceptor level. These results aren't independent: the hybrids start from r²SCAN+rVV10's structures and spins, or from each other's, and try no other charge, and r²SCAN+rVV10 takes HSE06's band edges.", "formation_energy_from_the_elements_in_mid_gap": {"about": "The guest comes from its element at 0 K, and any atom that it replaces returns to its own, so no compound limits their chemical potentials. The Fermi level is in the middle of HSE06's gap, and each method has its own lowest charge there. The elements have r²SCAN's structures and magnetic orders in each method, but for weak moments and moves worth under 0.05 eV, and any change that r²SCAN found in a larger supercell is added in each. Unless it's noted otherwise, the r²SCAN and rev-vdW-DF2 values are VASP's, shifted by our DFT code's difference from it on single points in r²SCAN. The HSE06 value comes from the same code and supercells as its levels, with no dispersion forces. The rev-vdW-DF2 value comes from single points in VASP on r²SCAN's structures and spins, at each charge within 0.5 eV of the lowest in r²SCAN. HSE06's and rev-vdW-DF2's formation energies haven't been checked against measurements.", "r²SCAN+rVV10": {"program": "VASP, shifted towards our DFT code", "charge": 0, "energy_eV": -0.48}, "HSE06": {"program": "our DFT code", "charge": 0, "energy_eV": -0.37, "by_charge_with_fermi_level_at_valence_band_top_eV": {"0": -0.37}}, "rev-vdW-DF2": {"program": "VASP, shifted towards our DFT code", "charge": 0, "energy_eV": -0.31}, "agreement": {"on_the_sign": "they agree", "spread_eV": 0.17, "spread_as_percent_of_the_mean_size": 44}}, "explaining_quantities": {"about": "These are for the first supercell, and the charges that came out stable, except those whose energy is only an estimate. Each functional relaxes from the last one's structure, and stops once it's predicted to gain under 8 meV more (16 in r²SCAN, after its first step), so distances may be a few hundredths of an Å off its own minimum, or still the last one's. One k-point can split bonds that should be equal, by as much as 6% for a soft centre in a narrow gap, and so a splitting of that size doesn't show a real distortion. A guest's move off its site may be false too. Orbitals are Kohn–Sham ones at the supercell's one k-point, which misses the band edges, and count from that functional's own valence-band top with no correction for the cell's charge, so they aren't transition levels. The nearest atoms needn't all be bonded.", "host_band_edges_on_r²SCAN+rVV10's_structure_with_the_mean_potentials_aligned": {"r²SCAN+rVV10": {"valence_band_top_eV": 0.0, "conduction_band_bottom_eV": 1.24}, "HSE06": {"valence_band_top_eV": -0.19, "conduction_band_bottom_eV": 1.43}}, "host_static_permittivity_in_r²SCAN_principal_values": [16.8, 17.2, 20.9], "r²SCAN+rVV10": {"moments_and_shares": "within VASP's atomic spheres", "nearest_atoms_of_the_replaced_atom_Å": {"S": [2.44, 2.44, 2.45]}, "by_charge": {"0": {"no_atom_moved_in_this_functional": true, "nearest_atoms_Å": {"S": [2.62, 2.63, 2.65]}, "guest_off_its_site_Å": 0.15, "largest_move_of_a_host_atom_Å": 0.11, "the_cell's_moment_μB": 0, "highest_filled_orbital": {"eV": -0.19, "percent_on_the_guest": 3}, "lowest_empty_orbital": {"eV": 1.34, "percent_on_the_guest": 4}}}}, "HSE06": {"moments_and_shares": "Hirshfeld's and Voronoi's, in our DFT code", "nearest_atoms_of_the_replaced_atom_Å": {"S": [2.43, 2.44, 2.44]}, "by_charge": {"0": {"nearest_atoms_Å": {"S": [2.63, 2.63, 2.65], "Ge": [3.28]}, "guest_off_its_site_Å": 0.16, "largest_move_of_a_host_atom_Å": 0.13, "the_cell's_moment_μB": 0, "highest_filled_orbital": {"eV": -0.2, "percent_on_the_guest": 3}, "lowest_empty_orbital": {"eV": 1.73, "percent_on_the_guest": 4}}}}, "DD-RSH-CAM": {"moments_and_shares": "Hirshfeld's and Voronoi's, in our DFT code", "nearest_atoms_of_the_replaced_atom_Å": {"S": [2.44, 2.44, 2.45]}, "by_charge": {"0": {"no_atom_moved_in_this_functional": true, "nearest_atoms_Å": {"S": [2.62, 2.63, 2.64]}, "guest_off_its_site_Å": 0.15, "largest_move_of_a_host_atom_Å": 0.11, "the_cell's_moment_μB": 0, "highest_filled_orbital": {"eV": -0.19, "percent_on_the_guest": 3}, "lowest_empty_orbital": {"eV": 1.68, "percent_on_the_guest": 3}}}}}, "structure": {"host": {"relaxed_in": "r²SCAN+rVV10", "relaxed_by": "our DFT code", "cell": {"a": 5.773, "b": 5.773, "c": 11.269, "alpha": 101.96, "beta": 101.63, "gamma": 101.46}, "sites": [["Ge", "2i", 0.1141, 0.2519, 0.1172], ["Ge", "2i", 0.2436, 0.6238, 0.6297], ["Ge", "2i", 0.2426, 0.8629, 0.371], ["Ge", "2i", 0.3783, 0.2491, 0.8775], ["Se", "2i", 0.299, 0.2985, 0.3499], ["S", "2i", 0.1939, 0.2135, 0.657], ["S", "2i", 0.2077, 0.6946, 0.1495], ["S", "2i", 0.2966, 0.8087, 0.8512]], "starting_structure": "an ordered model of a disordered alloy, made by putting other elements into a structure from the Materials Project or the Crystallography Open Database and relaxing it with the learned potential PET-OMat"}, "defect_in_r²SCAN+rVV10": {"supercell_vectors_Å": [[2.353, -11.303, 0.0], [-11.546, -0.059, -0.001], [-3.515, 2.827, -10.665]], "the_16_nearest_atoms_from_the_guest_by_charge_Å": {"0": [["S", 0.18, -2.58, -0.41], ["S", 2.57, 0.37, -0.4], ["S", -0.5, 0.35, -2.58], ["Ge", -2.05, -0.77, 2.45], ["Ge", 0.31, 2.08, 2.52], ["S", 1.39, -1.19, 2.76], ["S", -1.0, 3.17, -0.43], ["S", -3.31, 0.31, -0.43], ["Ge", -2.19, -2.96, -0.08], ["Ge", 2.44, 2.77, -0.08], ["S", -2.08, 1.66, 2.78], ["Ge", -0.62, 2.76, -2.82], ["Ge", -2.87, -0.03, -2.82], ["Ge", 2.95, 0.02, -2.78], ["Ge", 0.57, -2.93, -2.78], ["Ge", -3.36, 2.73, -0.08]]}}}, "notes": {"on all the methods": ["Charges from +2 to −2 were calculated, in a supercell of 64 atoms whose images lie 11.5 Å apart. There, at one mean-value k-point, away from Γ, VASP relaxed 61 defect structures with PBEsol, and then, with r²SCAN+rVV10, the best at each charge that the defect held. A relaxation stops, often at its first step in the second functional, once it is predicted to gain under 4 meV more in the first or 8 meV in the second (16 after its first step), and that gain is counted. One that runs out of steps may have up to 50 meV left. The size correction (after Kumagai and Oba) uses a static permittivity of 17 to 21 by axis. Of the structures in PBEsol, 4 began from random distortions on the reported site, at a charge of 0. Where PBEsol left other forms near the best there, the lowest few were relaxed in r²SCAN+rVV10 too. That stage found no clearly lower state that is counted. Each of three sites of Ge had its own search through the charges. The numbers here are for the site Ge4, on which the defect costs least in r²SCAN+rVV10, to within 0.1 eV, in mid-gap. Of the four sites that Ge has, only three were calculated.", "The levels on the other sites are only for information, and are from r²SCAN+rVV10's energies in the first supercell, counted from HSE06's valence-band top. On Ge1 it costs 0.02 eV more in mid-gap, and has no level in the gap. On Ge3 it costs 0.05 eV more in mid-gap, and has no level in the gap.", "An electron that might trap itself beside it wasn't sought.", "Only the nearest neighbours are listed, so longer bonds may be left out.", "An element's sites are numbered in the order in which the structure lists them.", "Every value leaves out spin–orbit coupling, which in r²SCAN+rVV10 hardly changes the host's gap.", "The host was relaxed with its symmetry kept. On a coarser k-mesh that both codes took, VASP's gap with the supercell's PAW files differs from our DFT code's in HSE06 by +0.005 eV (+0.3%), and in DD-RSH-CAM by +0.045 eV (+2.9%). The conduction-band bottom is set by our DFT code's gap, so depths below it from VASP's cells would change by as much against VASP's own.", "DD-RSH-CAM's share of exact exchange comes from the electronic permittivity in r²SCAN, and wasn't made self-consistent. Fitted to the screening in the random-phase approximation on r²SCAN's bands, its inverse range is 1.26 Å⁻¹.", "The search can still miss a lower structure. In 91 settled defects of a random sample, twelve further random starting structures at each charge that they held lowered the least energy at some Fermi level by over 0.1 eV in 11, in r²SCAN's first supercell. The median of those falls was 0.4 eV (17% of the gap), and the largest 1.9 eV. Counting unstable charges too, 27 of 424 states fell by over 0.1 eV. This record's values include no such further random structures.", "To scale any error here, 0.1 eV is 6.2% of this crystal's gap in HSE06. The tests and other runs of ours that the methods' notes cite mostly used earlier builds of the programs."], "on r²SCAN+rVV10": ["Aligned by the mean electrostatic potential, HSE06's valence-band top lies 0.19 eV below r²SCAN+rVV10's, and its conduction-band bottom 0.19 eV above r²SCAN+rVV10's, whose gap is 1.24 eV with the supercell's settings. Unless it is said below, a deep level stays put while those edges move, so its depth changes by that edge's shift.", "With r²SCAN+rVV10, VASP also relaxed the states that are stable or nearly so in a larger supercell, of 144 atoms whose images lie 15.3 Å apart, and corrected them likewise. That changed their energies by 0.00 eV at 0. In that cell they and the perfect crystal were last relaxed with four k-points in place of one, which by itself changed their energies by up to 0.01 eV. The results include those changes, while the structures are the first cell's. Any other charge takes the change of the nearest one that was repeated. Counting from the valence-band top, the first cell alone gave no level in the gap.", "The defect is neutral at every Fermi level, with no level in the gap.", "At a charge of 0, it has 3 S at 2.62 to 2.65 Å, where Ge had 3 S at 2.44 Å.", "These energies put the crystal 27 meV per atom above its competing phases of other formulas, which is within the functional's error, so it is taken as level with them, which narrows the chemical potentials' range or fixes them.", "With the Fermi level at the valence-band top, the formation energy is 1.46 eV at a charge of +2. By these runs that charge is never stable, and in a larger cell the defect may not keep it.", "When neutral it costs about nothing, so it mixes freely with the host.", "The chemical potentials rest on energies at 0 K in r²SCAN+rVV10, by our DFT code, of the elements, the host and any competing phases, each relaxed within its symmetry and searched for lower magnetic states in small cells. Those phases were picked from lists of known and predicted crystals by earlier calculations and learned potentials' estimates, so one may have been missed. Unmeasured cells that seem to be only the host with a little of the guest weren't counted.", "The formation energy depends only on the difference between the two chemical potentials, and other pairs may give the same."], "on HSE06": ["Our DFT code then relaxed the perfect cell and two of the defect's structures in HSE06, on the same lattice but without dispersion forces. The perfect cell's atoms moved by up to 0.02 Å, which gained 0.02 eV, and the defect's structures were given the same moves beforehand. The valence-band top and the gap of 1.64 eV are HSE06's by our DFT code for the crystal's own cell, whose atoms were relaxed likewise, but on a k-mesh and with its symmetry kept. That widened the gap by 0.02 eV.", "At each structure's end our DFT code searched for a lower electronic state, with the net spin free. The atoms were held in that search, so it can miss a state that is lower only once they have moved. For the states that count it found none more than 0.03 eV lower.", "With r²SCAN+rVV10, VASP also relaxed the states that are stable or nearly so in a larger supercell, of 144 atoms whose images lie 15.3 Å apart, and corrected them likewise. That changed their energies by 0.00 eV at 0. In that cell they and the perfect crystal were last relaxed with four k-points in place of one, which by itself changed their energies by up to 0.01 eV. HSE06 wasn't run in that cell, and its energies at those charges are given the same changes. Any other charge takes the change of the nearest one that was repeated.", "The defect is neutral at every Fermi level, with no level found in the gap. No positive state was found to be stable in the gap. No negative state was found to be stable in the gap.", "Counting from the valence-band top, the study from r²SCAN+rVV10's energies, in HSE06's gap of 1.62 eV on r²SCAN's structure, has no level in the gap.", "At a charge of 0, it has 3 S at 2.63 Å, where Ge had 3 S at 2.43 Å.", "The defect's own relaxation in HSE06 gained 0.03 eV at +2 and 0.00 eV at 0."], "on DD-RSH-CAM": ["Our DFT code then relaxed the perfect cell and two of the defect's structures in DD-RSH-CAM, on the same lattice but without dispersion forces. The perfect cell's atoms moved by up to 0.01 Å, which gained 0.01 eV, and the defect's structures were given the same moves beforehand. The valence-band top and the gap of 1.57 eV are DD-RSH-CAM's by our DFT code for the crystal's own cell, whose atoms were relaxed likewise, but on a k-mesh and with its symmetry kept. That widened the gap by 0.01 eV. DD-RSH-CAM's share of exact exchange falls from 100% at short range to 9% at long range, which is the inverse of the crystal's electronic permittivity, and is half way between at 0.4 Å.", "At each structure's end our DFT code searched for a lower electronic state, with the net spin free. The atoms were held in that search, so it can miss a state that is lower only once they have moved. For the states that count it found none more than 0.03 eV lower.", "With r²SCAN+rVV10, VASP also relaxed the states that are stable or nearly so in a larger supercell, of 144 atoms whose images lie 15.3 Å apart, and corrected them likewise. That changed their energies by 0.00 eV at 0. In that cell they and the perfect crystal were last relaxed with four k-points in place of one, which by itself changed their energies by up to 0.01 eV. DD-RSH-CAM wasn't run in that cell, and its energies at those charges are given the same changes. Any other charge takes the change of the nearest one that was repeated.", "The defect is neutral at every Fermi level, with no level found in the gap. No positive state was found to be stable in the gap. No negative state was found to be stable in the gap.", "Counting from the valence-band top, the study from r²SCAN+rVV10's energies, in HSE06's gap of 1.6 eV, has no level in the gap.", "At a charge of 0, it has 3 S at 2.63 Å, where Ge had 3 S at 2.44 Å.", "The defect's own relaxation in DD-RSH-CAM gained 0.02 eV at +2 and 0.00 eV at 0."]}, "run_times": ["HSE06 single point, with a search for lower states, in our DFT code (64 atoms): 176 s on 8 vCPUs (AMD EPYC).", "HSE06 relaxation, with a search for lower states, in our DFT code, 3 runs (64 atoms): 109 to 330 s each on 8 vCPUs (AMD EPYC, Intel Xeon).", "HSE06 band edges of the host in our DFT code, 2 runs (16 atoms): 18 to 26 s each on 16 vCPUs (AMD EPYC).", "HSE06 relaxation of the host's own cell in our DFT code (16 atoms): 64 s on 8 vCPUs (Intel Xeon).", "DD-RSH-CAM single point, with a search for lower states, in our DFT code (64 atoms): 337 s on 8 vCPUs (AMD EPYC).", "DD-RSH-CAM relaxation, with a search for lower states, in our DFT code, 3 runs (64 atoms): 144 to 384 s each on 8 vCPUs (AMD EPYC, Intel Xeon).", "DD-RSH-CAM band edges of the host in our DFT code, 2 runs (16 atoms): 22 to 32 s each on 16 vCPUs (AMD EPYC).", "DD-RSH-CAM relaxation of the host's own cell in our DFT code (16 atoms): 215 s on 8 vCPUs (Intel Xeon).", "HSE06 single point of a reference in our DFT code, 2 runs (2 atoms): 12 to 16 s each on 8 vCPUs (AMD EPYC).", "r²SCAN+rVV10 single point, with a search for lower states, in our DFT code, 2 runs (64 atoms): 96 to 104 s each on 8 vCPUs (AMD EPYC, Intel Xeon).", "r²SCAN+rVV10 single point of a reference in our DFT code, 2 runs (2 atoms): 3 to 5 s each on 8 vCPUs (AMD EPYC, Intel Xeon)."]}